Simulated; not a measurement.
{"formula": "UO3", "space_group": "P2_1/m", "property": "relaxed structure and ground state", "method": {"name": "AM05", "program": "VASP 6.6.1", "in_general": "The crystal is relaxed with density functional theory in VASP, a plane-wave PAW code, using AM05, a GGA functional, with spin. DFT starts from a learned potential's guess (PET-MAD or PET-OMat) where that lies near the starting structure, and from the starting structure too where the guess goes far. A few collinear magnetic orders are tried wherever a moment survives, and the relaxation keeps the starting symmetry unless such an order lowers it. All this is at 0 K, for perfectly ordered crystals, without zero-point energy, spin–orbit coupling, a Hubbard U or long-range dispersion forces. VASP gives the energies, forces and stresses, and our own optimiser moves the atoms and the cell, with the stress corrected for the finite cutoff."}, "notes": ["Uranium has no stable isotope, so this crystal is radioactive."], "values": {"volume_Å3_per_atom": 15.37, "density_g_per_cm3": 7.73, "band_gap_eV": 1.51, "least_direct_gap_eV": 1.51, "magnetic_order": "none"}, "structure": {"cell": {"a": 4.063, "b": 14.169, "c": 10.68, "beta": 91.48}, "sites": [["U", "2a", 0, 0, 0], ["U", "2e", 0.0507, 0.25, 0.3116], ["U", "2e", 0.2229, 0.25, 0.8089], ["U", "4f", 0.4546, 0.5193, 0.694], ["O", "2d", 0.5, 0, 0.5], ["O", "2e", 0.0395, 0.25, 0.1448], ["O", "2e", 0.0722, 0.25, 0.4774], ["O", "2e", 0.5414, 0.25, 0.927], ["O", "2e", 0.8606, 0.25, 0.7098], ["O", "4f", 0.0081, 0.1167, 0.9276], ["O", "4f", 0.0421, 0.0485, 0.2713], ["O", "4f", 0.3891, 0.1158, 0.7146], ["O", "4f", 0.4521, 0.6607, 0.6782], ["O", "4f", 0.4756, 0.5276, 0.8925]], "relaxed_in": "AM05", "starting_structure": "a calculated one from the Materials Project", "before_relaxation": {"space_group": "P2_1", "cell": {"a": 4.075, "b": 14.51, "c": 10.486, "beta": 97.48}, "sites": [["U", "2a", 0.0026, 0, 0.0014], ["U", "2a", 0.1602, 0.2358, 0.343], ["U", "2a", 0.2017, 0.252, 0.8015], ["U", "2a", 0.3447, 0.516, 0.6656], ["U", "2a", 0.3854, 0.9759, 0.6992], ["O", "2a", 0.0043, 0.3843, 0.9243], ["O", "2a", 0.0177, 0.1187, 0.939], ["O", "2a", 0.0927, 0.455, 0.2278], ["O", "2a", 0.0971, 0.2404, 0.1706], ["O", "2a", 0.1527, 0.0534, 0.3279], ["O", "2a", 0.1982, 0.7441, 0.2976], ["O", "2a", 0.2248, 0.2359, 0.516], ["O", "2a", 0.2964, 0.496, 0.472], ["O", "2a", 0.3094, 0.3791, 0.7009], ["O", "2a", 0.3385, 0.6628, 0.6505], ["O", "2a", 0.3519, 0.1046, 0.7177], ["O", "2a", 0.3561, 0.8448, 0.6577], ["O", "2a", 0.4229, 0.5304, 0.8604], ["O", "2a", 0.4525, 0.7546, 0.0733], ["O", "2a", 0.4613, 0.9755, 0.9102]]}}, "notes_on_the_results": {"notes": ["Relaxed UO₃: space group P2_1/m, 40 atoms in the primitive cell, 15.37 Å³ per atom, 7.73 g/cm³", "The crystal began in space group P2_1 with 40 atoms in the primitive cell, and ended within 0.03 Å of this higher symmetry.", "Neighbours: U1 and U2 have 8 O (2 at 1.77 to 1.83, 4 at 2.31 to 2.43 and 2 at 2.89 to 2.98 Å, the nearest two 179 to 180° apart). U3 has 7 O (2 at 1.78 to 1.79, 4 at 2.26 to 2.45 and 1 at 2.82 Å, the nearest two 171° apart) [1 more O at 3.07 Å]. U4 has 6 O at 1.95 to 2.12 Å [UO₆ octahedron, angles 78 to 108°]. O1 has 2 U at 2.10 Å (180° apart). O2, O3 and O4 have 1 U at 1.77 to 1.78 Å. O5 has 2 U at 1.79 and 2.82 Å (122° apart). O6 and O8 have 2 U (1 at 1.83 to 1.95 and 1 at 2.26 to 2.45 Å) (157 to 158° apart). O7 has 4 U (2 at 2.10 to 2.11 and 2 at 2.89 to 2.98 Å, the nearest two 149° apart). O9 has 3 U (1 at 2.01, 1 at 2.38 and 1 at 2.41 Å). O10 has 3 U (1 at 2.12, 1 at 2.31 and 1 at 2.43 Å). The shortest U–U distance is 3.81 Å.", "DFT ends in this structure from the starting structure. From a learned potential's guess it ends with 16 of the 40 atoms over 0.15 Å from their places here, by up to 0.45 Å for O, in a cell that is strained by up to 5%. That is 87 meV higher for all 40 atoms together.", "Elemental O couldn't be calculated in AM05, so there is no formation energy.", "Magnetism: no moments survive from a start with parallel spins.", "Band gap (AM05): 1.51 eV, direct, at Γ. The conduction bands are as low at the zone-boundary point k = (0, 0, 0.5), to within 0.01 eV. Spin–orbit coupling, which is left out, may narrow this gap, as it does those of UO₃'s forms by 0.4 to 1.0 eV (Wei et al., 2025). Here k is in the reciprocal axes of the conventional cell."]}, "run_times": {"this_calculation": ["The learned potential PET-OMat, first guess at the structure, which DFT may not use (40 atoms): 12 s on 4 vCPUs (Intel Xeon).", "VASP, AM05 single point, 3 runs (40 atoms): from 8.4 min (40 k-points) to 84 min (8 k-points, spin-polarised, light settings) on 32 vCPUs, summing to 2.6 h.", "The learned potential PET-OMat, finite-difference Hessian to precondition DFT's relaxation, 5 runs (40 atoms): 19 to 24 s each on 4 vCPUs, summing to 1.8 min.", "VASP, AM05 relaxation, 5 runs (40 atoms): from 7.5 min (6 k-points, 3 steps) to 3.8 h (8 k-points, 22 steps) on 32 vCPUs, summing to 5.3 h.", "VASP, AM05 single point with band energies (40 atoms, 20 k-points, bands at 56 k-points): 19 min on 32 vCPUs (AMD EPYC).", "Together these used 266 vCPU-hours."]}}